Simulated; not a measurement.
{"formula": "Ag3PS4", "space_group": "Pmn2_1", "property": "second-order optical susceptibility", "method": {"name": "r²SCAN perturbation theory to third order, for the electrons at low frequency with the ions held", "program": "The DFT code, with our own scripts for the figures over directions", "known_error": "In our tests on 17 crystals with gaps over 1.5 eV in r²SCAN, a main entry was typically 15% from the one measured with infrared light and at worst 3 times it, in NaNO₂, and small entries were far rougher."}, "notes": ["The response has local fields but no excitons, and keeps r²SCAN's own gap, which is about 1.5 eV on its k-mesh, though a mesh can miss the band edges.", "d is half of χ⁽²⁾, in Voigt's notation with x, y and z along a, b and c. Symmetry, and Kleinman's at low frequency, gives the entries that aren't listed, and all change sign in the inverted crystal.", "A powder's d is Kurtz and Perry's root mean square over orientations, which ignores phase matching. The largest d is a size, without its sign.", "The remaining notes are on the crystal's structure and ground state.", "r²SCAN puts Cu's and Ag's filled d levels too high, so such a compound's gap is typically 0.6 to 1.1 eV too narrow, and can close."], "structure": {"cell": {"a": 7.638, "b": 6.907, "c": 6.51}, "sites": [["Ag", "2a", 0, 0.1479, 0], ["Ag", "4b", 0.2234, 0.2996, 0.4452], ["P", "2a", 0, 0.8054, 0.4688], ["S", "2a", 0, 0.0763, 0.6011], ["S", "2a", 0, 0.8084, 0.1543], ["S", "4b", 0.2202, 0.6568, 0.567]], "relaxed_in": "r²SCAN", "starting_structure": "a measured one from the Crystallography Open Database"}, "values": {"powder_d_pm_per_V": 8.79, "largest_d_with_pump_and_harmonic_polarised_alike_pm_per_V": 17.2, "light_polarised_for_that_d": "along c", "d_pm_per_V": {"d33": -17.2, "d32": 9.19, "d31": 5.71}, "refractive_indices_for_light_polarised": {"along a": 2.521, "along b": 2.521, "along c": 2.572}, "miller_ratio_pm_per_V": 0.055}, "ground_state": {"method": "r²SCAN", "program": "dft", "energy_above_hull_meV_per_atom": 0, "magnetic_order": "none"}, "notes_on_the_results": {"notes": ["Miller's ratio is the powder's d over the cube of the mean linear susceptibility. The run bounds its own numerical error at 0.14 pm/V in an entry of d."]}, "run_times": {"this_property": ["r²SCAN DFPT Raman tensors and χ⁽²⁾ with their ground state (16 atoms, 48 k-points, 8×8×8 k-mesh for the field's response in a reduced basis): 21 min on 16 vCPUs (AMD EPYC)."]}}